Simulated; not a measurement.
{"formula": "Cd3Sc2Ge3O12", "space_group": "Ia-3d", "property": "band gap", "method": {"name": "HSE06, without phonons or spin–orbit coupling, but for the values that name the coupling", "program": "dft", "known_error": "In our tests on crystals other than halides to which it gave 4 to 6 eV, HSE06 missed 14 measured band gaps by 0.4 eV on average, nearly always too narrow, and 28 edges of absorption by as much, either way."}, "notes": ["HSE06's band edges were sought on its k-mesh, at points where the ground state's bands lie at or near their edges, and where its own levels pointed to a narrower gap. So a place that symmetry doesn't fix is usually taken from those bands, and is only rough.", "Coordinates of k are in the reciprocal axes of the conventional cell."], "values": {"band_gap_eV": 4.18, "gap_type": "indirect", "valence_top_at": "near k = (0.59, 0.35, 0.35)", "conduction_bottom_at": "Γ", "least_direct_gap_eV": 4.23, "least_direct_gap_at": "Γ", "band_gap_with_spin_orbit_eV": 4.17}, "structure": {"cell": {"a": 12.473}, "sites": [["Cd", "24c", 0.125, 0, 0.25], ["Sc", "16a", 0, 0, 0], ["Ge", "24d", 0.375, 0, 0.25], ["O", "96h", 0.034, 0.0526, 0.6557]], "relaxed_in": "r²SCAN", "starting_structure": "a measured one from the Crystallography Open Database"}, "ground_state": {"method": "r²SCAN", "program": "dft", "energy_above_hull_meV_per_atom": 0, "band_gap_eV": 3.13, "magnetic_order": "none"}, "notes_on_the_results": {"notes": ["The gap with spin–orbit coupling is HSE06's, less the 0.01 eV that the coupling takes from the gap in r²SCAN on this structure."]}, "run_times": {"this_property": ["HSE06 single point with band energies (80 atoms, 2×2×2 k-mesh, bands at 1 k-point): 49 s on 32 vCPUs (Intel Xeon).", "r²SCAN+SOC single point with band energies (80 atoms, 3×3×3 k-mesh, with a search for the band edges over many further k-points): 2.1 min on 16 vCPUs (Intel Xeon).", "Together these used 59 vCPU-minutes.", "Of these, the runs added for a study of the band edges with spin–orbit coupling (methods run: r²SCAN+SOC) used 33 vCPU-minutes.", "A calculation may also rest on runs that weren't added for it."]}}